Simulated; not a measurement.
{"material": "amorphous Hf₄₈Zr₃₁Ta₁₁Al₁₀ oxide", "family": "amorphous high-κ oxides", "design": {"base": "Hf", "second": "Ta", "second_percent": 11, "third": "Al", "third_percent": 10, "fourth": "Zr", "fourth_percent": 31, "nitrogen": 0}, "nominal_atomic_percent": {"Al": 3.33, "Hf": 15.97, "O": 66.72, "Ta": 3.66, "Zr": 10.32}, "method": "One cell of this glass, which learned potentials quenched from the melt and DFT then relaxed. One cell's values scatter about the glass's. Springs kept the hot anions from pairing. So fast a quench leaves more disorder than a real glass has, and the composition may really crystallise or unmix. VASP then calculated the cells in r²SCAN+rVV10 at one k-point, without spin. A cell counts as relaxed if no force is over 0.15 eV/Å. A learned potential proposes how the ions follow a strain or a field, and directions in which it slides are pinned. That can leave one cell's modulus a fifth too high. The moduli are Voigt's averages, an upper bound. Neighbours are counted within 1.32 times the cation's usual distance to its three nearest anions, and their means are over the cations. The mean bond length averages each kind of bond's median. The formation energy is from the elements' crystals and molecules, whose runs had their own cutoff and k-meshes, with no correction. The electrons' responses are plain r²SCAN's. The spectrum is of independent electrons on a finer mesh, with the empty bands raised by HSE06's shift. Tauc's line is fitted where α is 30,000 to 200,000 per cm, and no gap is given where it ends well below the cells' lowest transitions. The index is at 633 nm, from ε∞ in a finite field, with that spectrum's dispersion.", "check_against_measurements": {"summary": "Against measurements on dense films and bulk glasses of oxides and oxynitrides, this method's mean error, and its root-mean-square error in a change, were: density 1% low and 5% (45 cases); Young's modulus 18% low and 21% (29 cases); index 1% high and 3% (34 cases); dielectric constant κ 3% low and 37% (76 cases); Tauc gap 13% low and 23% (31 cases, and 1 with no value). Over amorphous materials of all sorts, they were 1% high and 2% for 50 bond lengths, and 1% high and 13% for 53 coordination numbers. No formation energy or thermal conductivity was compared.", "properties": {"density": {"bar": "met", "least_change_taken_as_resolved": "12%"}, "Young's modulus": {"bar": "missed, with an error in a change of 21% (23% among films), against a bar of 11% and 64% for predicting no change", "least_change_taken_as_resolved": "26%"}, "refractive index": {"bar": "missed, with an error in a change of 4.1% among films, against a bar of 3.5% and 19% for predicting no change", "least_change_taken_as_resolved": "7%"}, "dielectric constant κ": {"bar": "missed, with an error in a change of 37% (45% among films), against a bar of 15% and 90% for predicting no change", "least_change_taken_as_resolved": "57%"}, "Tauc gap": {"bar": "missed, with an error in a change of 23%, against a bar of 9% and 39% for predicting no change", "least_change_taken_as_resolved": "26%"}, "mean bond length": {"bar": "missed, with an error in a change of 2.7% among films, against a bar of 2% and 22% for predicting no change", "least_change_taken_as_resolved": "4%"}, "mean coordination number": {"bar": "missed, with an error in a change of 13% (15% among films), against a bar of 10% and 69% for predicting no change", "least_change_taken_as_resolved": "17%"}}}, "known_limit": "In the comparison with measurements, five of nine films with much La or Zr had a calculated κ of 1.6 to 1.8 times the measured one, though two of LaLuO₃ had a third too little. So a rise in κ that comes from adding either may not be real.", "atoms_in_the_cell": {"Al": 3, "Hf": 16, "O": 66, "Ta": 3, "Zr": 11}, "density_g_per_cm3": 7.318, "youngs_modulus_gpa": 122.218, "mean_coordination": 6.03, "mean_bond_length_angstrom": 2.075, "formation_energy_ev_per_atom": -3.581, "bulk_modulus_gpa": 114.048, "shear_modulus_gpa": 46.246, "failures": [], "structure_from_the_learned_potential": {"cubic_cell_side_angstrom": 10.807, "positions_angstrom": {"Al": [[8.094, 4.238, 7.625], [2.941, 1.033, 10.52], [8.896, 2.814, 4.771]], "Hf": [[9.403, 7.196, 7.218], [1.733, 9.114, 6.783], [4.154, 3.246, 5.415], [4.884, 3.944, 1.28], [2.604, 6.46, 8.726], [0.389, 2.475, 1.325], [6.084, 7.348, 7.737], [0.792, 1.771, 5.219], [7.782, 1.517, 8.698], [10.208, 7.143, 0.213], [5.432, 7.128, 0.326], [0.707, 4.806, 6.406], [2.991, 1.658, 2.895], [2.164, 8.912, 10.531], [8.077, 1.636, 1.674], [10.614, 4.157, 9.497]], "O": [[2.973, 8.504, 5.349], [7.706, 10.213, 4.503], [1.445, 6.735, 10.697], [6.146, 8.946, 0.479], [10.184, 8.787, 3.459], [9.273, 5.184, 10.649], [1.751, 8.286, 8.591], [3.754, 7.615, 10.1], [6.692, 3.27, 8.349], [1.03, 0.231, 6.657], [2.799, 1.869, 4.932], [6.354, 5.58, 1.477], [9.053, 3.089, 8.643], [3.982, 5.927, 1.293], [5.714, 9.225, 8.172], [4.896, 2.533, 3.434], [8.677, 6.848, 1.628], [1.451, 10.662, 9.559], [0.24, 6.267, 2.172], [9.69, 0.553, 8.136], [7.865, 3.708, 5.894], [5.641, 7.135, 5.602], [5.085, 4.913, 4.694], [6.428, 6.645, 9.53], [6.933, 3.291, 1.116], [10.493, 3.57, 5.056], [7.859, 7.111, 4.279], [0.076, 9.011, 0.48], [7.628, 0.862, 10.57], [10.461, 8.839, 6.551], [4.526, 4.395, 10.198], [8.347, 4.832, 3.428], [5.306, 1.642, 6.004], [7.716, 2.08, 3.662], [9.818, 5.129, 7.708], [5.143, 8.291, 3.021], [1.777, 6.661, 6.7], [4.131, 3.876, 7.266], [7.505, 5.889, 7.052], [9.927, 0.75, 1.732], [0.136, 2.185, 10.001], [6.504, 0.437, 2.063], [1.434, 4.834, 8.498], [10.262, 6.263, 5.464], [2.724, 6.702, 3.54], [5.337, 9.99, 5.377], [0.972, 2.334, 3.211], [0.812, 2.706, 7.137], [3.001, 3.691, 2.153], [9.365, 3.281, 1.636], [7.869, 8.445, 6.768], [3.376, 10.329, 7.33], [4.211, 6.605, 7.557], [4.404, 1.904, 0.518], [9.721, 7.457, 9.129], [0.952, 4.21, 0.504], [5.55, 0.984, 8.912], [2.762, 1.972, 9.045], [2.458, 4.557, 5.334], [4.227, 0.06, 3.119], [1.898, 1.043, 1.164], [1.651, 10.642, 3.721], [3.739, 10.262, 10.651], [2.185, 8.895, 1.791], [9.631, 1.177, 5.23], [7.335, 0.376, 7.101]], "Ta": [[5.15, 10.717, 7.193], [8.16, 4.911, 1.49], [0.718, 1.163, 8.423]], "Zr": [[6.501, 8.566, 4.415], [8.918, 10.302, 6.224], [3.31, 9.055, 3.416], [2.13, 5.578, 1.787], [0.348, 10.012, 2.286], [9.791, 6.864, 3.58], [4.65, 2.968, 8.869], [3.477, 6.401, 5.375], [5.994, 0.871, 4.086], [5.708, 10.798, 0.211], [6.994, 5.418, 5.017]]}}, "structure_relaxed_by_dft": {"cubic_cell_side_angstrom": 10.792, "positions_angstrom": {"Al": [[8.08, 4.231, 7.629], [2.92, 1.01, 10.486], [8.886, 2.862, 4.724]], "Hf": [[9.391, 7.189, 7.214], [1.728, 9.084, 6.782], [4.146, 3.245, 5.418], [4.872, 3.939, 1.309], [2.616, 6.436, 8.73], [0.397, 2.47, 1.314], [6.082, 7.34, 7.731], [0.783, 1.769, 5.212], [7.77, 1.503, 8.666], [10.188, 7.135, 0.226], [5.431, 7.11, 0.351], [0.71, 4.81, 6.404], [2.977, 1.652, 2.893], [2.167, 8.894, 10.52], [8.069, 1.627, 1.651], [10.592, 4.15, 9.48]], "O": [[2.963, 8.489, 5.344], [7.697, 10.198, 4.487], [1.44, 6.727, 10.686], [6.161, 8.933, 0.452], [10.176, 8.802, 3.484], [9.246, 5.178, 10.639], [1.772, 8.268, 8.59], [3.754, 7.587, 10.108], [6.679, 3.271, 8.355], [1.004, 0.225, 6.644], [2.792, 1.868, 4.93], [6.351, 5.572, 1.493], [9.039, 3.078, 8.64], [3.991, 5.907, 1.339], [5.692, 9.219, 8.148], [4.872, 2.551, 3.395], [8.666, 6.837, 1.649], [1.467, 10.652, 9.557], [0.234, 6.261, 2.177], [9.661, 0.561, 8.123], [7.864, 3.7, 5.9], [5.64, 7.124, 5.593], [5.087, 4.895, 4.694], [6.427, 6.647, 9.528], [6.92, 3.289, 1.118], [10.5, 3.585, 5.04], [7.852, 7.087, 4.261], [0.075, 8.999, 0.485], [7.623, 0.871, 10.544], [10.448, 8.824, 6.556], [4.522, 4.422, 10.199], [8.354, 4.771, 3.453], [5.306, 1.64, 5.969], [7.702, 2.08, 3.642], [9.802, 5.12, 7.7], [5.147, 8.277, 2.99], [1.769, 6.659, 6.709], [4.117, 3.86, 7.278], [7.493, 5.879, 7.056], [9.916, 0.751, 1.708], [0.141, 2.18, 9.988], [6.497, 0.43, 2.048], [1.431, 4.828, 8.493], [10.254, 6.265, 5.468], [2.718, 6.698, 3.542], [5.314, 9.972, 5.347], [0.949, 2.298, 3.209], [0.804, 2.711, 7.136], [2.952, 3.666, 2.127], [9.355, 3.273, 1.614], [7.854, 8.429, 6.753], [3.353, 10.315, 7.305], [4.211, 6.595, 7.546], [4.395, 1.912, 0.475], [9.708, 7.441, 9.126], [0.932, 4.214, 0.495], [5.544, 0.98, 8.882], [2.744, 1.965, 9.016], [2.463, 4.551, 5.344], [4.225, 0.067, 3.095], [1.896, 1.026, 1.159], [1.665, 10.616, 3.726], [3.74, 10.238, 10.641], [2.184, 8.884, 1.791], [9.602, 1.207, 5.217], [7.314, 0.363, 7.067]], "Ta": [[5.137, 10.71, 7.161], [8.156, 4.895, 1.498], [0.726, 1.169, 8.403]], "Zr": [[6.501, 8.553, 4.399], [8.918, 10.303, 6.205], [3.312, 9.046, 3.418], [2.118, 5.57, 1.774], [0.355, 10.011, 2.277], [9.789, 6.879, 3.591], [4.642, 2.968, 8.894], [3.477, 6.396, 5.376], [5.993, 0.876, 4.053], [5.702, 10.778, 0.197], [6.989, 5.407, 5.023]]}}, "run_times": ["melt and quench on the learned potential PET-MAD-S 1.6 (with VASP's single points, to correct its pressure), 6 runs (97 to 102 atoms): 5,902 to 11,372 s each on 4 vCPUs (AMD EPYC).", "r²SCAN+rVV10 relaxation in VASP, 6 runs (97 to 102 atoms): 304 to 924 s each on 16 vCPUs (AMD EPYC, Intel Xeon).", "r²SCAN response to a field in VASP, 4 runs (97 to 102 atoms): 861 to 1,889 s each on 16 vCPUs (AMD EPYC, Intel Xeon).", "r²SCAN+rVV10 force constants in VASP, 4 runs (97 to 102 atoms): 627 to 899 s each on 16 vCPUs (AMD EPYC, Intel Xeon).", "r²SCAN+rVV10 elastic constants in VASP, 6 runs (97 to 102 atoms): 702 to 1,157 s each on 16 vCPUs (AMD EPYC, Intel Xeon).", "HSE06 levels in VASP, 4 runs (97 to 102 atoms): 186 to 366 s each on 16 vCPUs (AMD EPYC, Intel Xeon).", "r²SCAN optical spectrum in VASP, 4 runs (97 to 102 atoms): 479 to 692 s each on 16 vCPUs (AMD EPYC, Intel Xeon)."]}